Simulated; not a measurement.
{"material": "Pbcn W₂C(010) on Pm-3m NdCd(111)", "family": "joints between two conductors", "design": {"substrate": "NdCd", "film": "W2C", "fit": 1}, "method": "One abrupt interface between two stoichiometric slabs in vacuum, at 0 K, with the film strained to the substrate. Indices are on the axes of each space group's standard setting. Each crystal was relaxed beforehand in r²SCAN+rVV10 in VASP. The learned potential PET-MAD ranked its faces and endings, and with D3 chose the arrangement, and but for magnetic metals and some other magnets set the film's thinning and inner displacements and each slab's far face, which DFT holds as they are. r²SCAN+rVV10 in our DFT code (PAW, 480 eV, dipole correction) relaxed up to 6 Å on each side of the interface, and the same atoms of each slab alone, for up to three pairs of endings. The values are those of the pair whose joined cell has the lowest energy in that DFT, once their unlike far faces are allowed for. The joined cells have the same atoms, and what one far face costs more than another is taken from single points of the same method, on slabs as wide as one repeat of the ending, which have those far faces, as the potential relaxed them, under the same top. A pair whose interface has other shares of the elements can't be compared in that way. It is placed by its work of separation less the cost of its two cuts, which is the potential's with the bare slabs' gain in DFT taken off, against a pair that differs from it in nothing else, and where two do, against the one that puts it further forward.", "check_against_measurements": {"summary": "The works were compared with published values for 30 pairs. The 6 pairs of solid elements, whose values rest on estimated surface energies, were 0.27 J/m² off (root mean square), but the 24 of a metal on a carbide, nitride or boride, mostly measured as liquid drops and then raised by 28% (the median by which the solid metals' calculated surface energies exceed their liquids' measured surface tensions), were 1.3 J/m² too high on average, and their differences hardly beat predicting none (1.15 against 1.26 J/m²). The work functions of 41 faces, nearly all of elements, were 0.31 eV off, and 0.11 eV too low on average. Works between other compounds, and the distance, are unchecked. About a fifth of the library was added after this comparison: most of its magnets, ordered alloys and semimetals, every crystal of over 24 atoms, and those with Pr, Nd or a noble gas.", "properties": {"work of separation": {"bar": "missed, with an error in a change of 1.18 J/m², against a bar of 0.45 and 1.44 for predicting no change", "least_change_taken_as_resolved": "1.45 J/m²"}, "contact potential": {"bar": "missed, with an error in a change of 0.41 eV, against a bar of 0.30 and 0.82 for predicting no change", "least_change_taken_as_resolved": "0.45 eV"}}}, "warnings": ["The 4f electrons of Nd are held in the core, as for a trivalent atom, by pslibrary's PAW files with an added f projector that was set by agreement with VASP.", "Nothing tests how far the two crystals would react in time, or whether this interface could be grown. Other faces, endings or oxygen contents can give very different values."], "caution": "Some of these results are doubtful; see the notes after them.", "substrate": {"formula": "NdCd", "space_group": "Pm-3m", "lattice_lengths_A": [3.823, 3.823, 3.823], "face": "(111)", "cells_in_the_ending": 1, "outer_planes_before_relaxing": "Nd, Cd at 1.1 Å, Nd at 2.2 Å", "on_the_relaxed_bare_face": "each element's outermost atom lies at a depth of 0.0 Å for Nd and 0.9 Å for Cd", "bare_work_function_eV": 2.57}, "film": {"formula": "W2C", "space_group": "Pbcn", "lattice_lengths_A": [4.705, 6.063, 5.194], "face": "(010)", "cells_in_the_ending": 1, "outer_planes_before_relaxing": "W₂C, W₂C at 1.5 Å", "on_the_relaxed_bare_face": "each element's outermost atom lies at a depth of 0.0 Å for C and 0.3 Å for W", "note": "The lattice lengths are the unstrained crystal's, and the bare levels the strained film's.", "bare_work_function_eV": 4.41}, "fit": "2 cells of W₂C(010) on 2 of NdCd(111), with [001] along [10-1], in 50.6 Å² and 72 atoms; the film is strained by +4.1% and −0.5% in the plane and −1.5% along its normal", "values": {"work_of_separation_J_per_m2": 3.53, "shortest_distance_across_A": 2.52, "contact_potential_eV": 1.84}, "standard_errors": {}, "definitions": {"work_of_separation_J_per_m2": "The energy to part the interface into two relaxed slabs, with the film still strained.", "shortest_distance_across_A": "The shortest distance between an atom of the substrate and one of the film.", "contact_potential_eV": "The film's work function less the substrate's, on the bare faces that join."}, "search": ["the learned potential PET-MAD, with D3's dispersion, relaxed 32 placings of 4 pairs of endings, and has a work of separation of 3.48 J/m² for this one", "NdCd ends, before relaxing and in one cell of its face, in Nd, Cd at 1.1 Å, Nd at 2.2 Å", "W₂C ends, before relaxing and in one cell of its face, in W₂C, W₂C at 1.5 Å", "the potential has no spin, and was given La in place of Nd"], "other_endings": ["in the same DFT with W₂C ending in W₂C, W₂C at 1.6 Å, which ranks 0.15 J/m² behind: contact potential +2.16 eV and work of separation 3.66 J/m², with a bare work function of 4.73 eV for W₂C and C–Nd nearest across (its joined cell's furthest atom, of Nd, moved 1.59 Å; less sure, for a rearranged joined cell)", "in the same DFT with NdCd ending in Cd, Nd at 1.1 Å, Cd at 2.2 Å, which ranks 0.25 J/m² behind: contact potential +0.63 eV and work of separation 3.33 J/m², with a bare work function of 3.77 eV for NdCd and C–Nd nearest across (its joined cell's furthest atom, of Cd, moved 1.65 Å; less sure, for a rearranged joined cell)"], "bonding": "shortest distance across 2.52 Å (C–Nd, the film's atom first); contacts within 1.17 times their covalent radii and 0.7 Å of both atoms' shortest: C–Nd 5.9 per nm² at 2.52–2.56 Å, W–Cd 7.9 per nm² at 2.92–3.55 Å, W–Nd 7.9 per nm² at 2.96–3.22 Å", "structure": {"cell_A": [[5.406, 0.0, 0.0], [0.0, 9.364, 0.0], [0.0, 0.0, 38.4]], "symbols": "Cd Nd Cd Nd Cd Nd Cd Nd Cd Nd Cd Nd Cd Nd Cd Nd Cd Nd Cd Nd Cd Nd Cd Nd W W C C W W W W C C W W W W C C W W W W C C W W W W C C W W W W C C W W W W C C W W W W C C W W", "substrate_atoms": 24, "positions_from_the_learned_potential_A": [[5.4, 3.11, 7.03], [2.7, 1.55, 7.86], [5.4, 9.36, 8.81], [5.4, 3.12, 10.21], [2.7, 1.56, 11.22], [0.0, 0.0, 12.46], [0.0, 3.12, 13.57], [2.72, 1.55, 14.49], [0.03, 9.33, 15.7], [0.07, 3.05, 16.88], [2.9, 0.76, 17.38], [0.19, 0.37, 18.9], [2.7, 7.79, 7.03], [5.4, 6.23, 7.86], [2.69, 4.67, 8.81], [2.7, 7.8, 10.21], [5.41, 6.24, 11.22], [2.7, 4.68, 12.46], [2.7, 7.8, 13.57], [5.4, 6.28, 15.09], [2.72, 4.7, 15.79], [2.54, 7.25, 18.62], [5.15, 5.47, 18.93], [2.4, 3.37, 18.98], [0.38, 0.58, 31.06], [2.57, 7.51, 31.06], [4.18, 8.73, 31.37], [1.47, 8.73, 29.84], [5.12, 7.45, 29.88], [3.24, 0.65, 29.87], [2.37, 7.61, 28.27], [0.57, 0.49, 28.27], [4.18, 6.39, 28.29], [1.47, 6.39, 26.83], [3.26, 0.5, 26.84], [5.09, 7.6, 26.85], [0.55, 0.59, 25.28], [2.39, 7.52, 25.29], [4.17, 8.74, 25.32], [1.48, 8.74, 23.82], [5.11, 7.52, 23.91], [3.26, 0.59, 23.87], [2.43, 7.67, 22.24], [0.51, 0.48, 22.28], [4.22, 6.43, 22.36], [1.51, 6.3, 20.76], [3.08, 0.49, 20.94], [5.26, 7.57, 21.0], [0.38, 5.27, 31.06], [2.57, 2.83, 31.06], [4.18, 4.05, 31.37], [1.47, 4.05, 29.84], [5.12, 2.77, 29.88], [3.24, 5.33, 29.87], [2.37, 2.93, 28.27], [0.57, 5.17, 28.27], [4.18, 1.71, 28.29], [1.47, 1.71, 26.83], [3.26, 5.18, 26.84], [5.09, 2.92, 26.85], [0.55, 5.26, 25.29], [2.39, 2.83, 25.29], [4.18, 4.04, 25.32], [1.46, 4.04, 23.85], [5.07, 2.81, 23.87], [3.26, 5.28, 23.92], [2.37, 2.91, 22.32], [0.57, 5.12, 22.27], [4.14, 1.69, 22.27], [1.42, 1.74, 20.75], [3.22, 5.19, 21.14], [5.13, 2.95, 20.98]], "relaxed_positions_A": [[5.4, 3.11, 7.03], [2.7, 1.55, 7.86], [5.4, 9.36, 8.81], [5.4, 3.12, 10.21], [2.7, 1.56, 11.22], [0.0, 0.0, 12.46], [0.0, 3.12, 13.57], [2.7, 1.51, 14.5], [0.04, 9.39, 15.65], [-0.03, 3.16, 16.66], [2.92, 0.62, 17.35], [0.21, 0.42, 18.89], [2.7, 7.79, 7.03], [5.4, 6.23, 7.86], [2.69, 4.67, 8.81], [2.7, 7.8, 10.21], [5.41, 6.24, 11.22], [2.7, 4.68, 12.46], [2.7, 7.8, 13.57], [5.4, 6.32, 14.97], [2.69, 4.72, 15.69], [2.62, 7.1, 18.6], [5.23, 5.3, 18.98], [2.51, 3.26, 18.93], [0.37, 0.58, 31.04], [2.56, 7.5, 31.04], [4.17, 8.72, 31.35], [1.47, 8.73, 29.83], [5.11, 7.44, 29.86], [3.23, 0.64, 29.86], [2.36, 7.6, 28.26], [0.57, 0.48, 28.26], [4.17, 6.38, 28.28], [1.46, 6.38, 26.81], [3.25, 0.49, 26.83], [5.09, 7.6, 26.83], [0.56, 0.58, 25.26], [2.38, 7.52, 25.27], [4.17, 8.73, 25.28], [1.47, 8.73, 23.79], [5.11, 7.5, 23.87], [3.26, 0.59, 23.84], [2.41, 7.66, 22.23], [0.54, 0.47, 22.23], [4.2, 6.42, 22.3], [1.49, 6.35, 20.73], [3.1, 0.48, 20.9], [5.25, 7.58, 20.96], [0.37, 5.26, 31.04], [2.56, 2.82, 31.04], [4.17, 4.04, 31.35], [1.47, 4.04, 29.83], [5.11, 2.76, 29.86], [3.23, 5.32, 29.86], [2.36, 2.92, 28.26], [0.57, 5.17, 28.26], [4.17, 1.7, 28.28], [1.46, 1.7, 26.81], [3.25, 5.18, 26.83], [5.09, 2.91, 26.83], [0.55, 5.25, 25.27], [2.38, 2.82, 25.26], [4.17, 4.04, 25.27], [1.46, 4.03, 23.8], [5.07, 2.8, 23.83], [3.24, 5.29, 23.89], [2.35, 2.9, 22.25], [0.57, 5.14, 22.23], [4.14, 1.67, 22.22], [1.43, 1.73, 20.68], [3.2, 5.17, 21.08], [5.13, 2.93, 20.96]], "largest_force_eV_per_A": 0.045}, "notes_on_the_results": {"warnings": ["The joined cell has rearranged, moving an atom of Nd in NdCd by 1.9 Å, and another search could end elsewhere.", "The pairs of endings don't all have the same shares of the elements at their interfaces. Between those that differ, the true order depends on the elements' chemical potentials, which the ranking leaves out.", "The comparison with measurements ranked the pairs of endings by their works of separation less the learned potential's costs of cutting their faces, and wasn't repeated with this ranking."]}, "run_times": ["structure search with the learned potential PET-MAD and D3 (72 atoms): 180 s on 16 vCPUs (AMD EPYC).", "r²SCAN+rVV10 relaxation of a slab in our DFT code, 7 runs (24 to 72 atoms): 43 to 224 s each on 16 vCPUs (AMD EPYC).", "r²SCAN+rVV10 single point of a slab in our DFT code, 7 runs (24 to 72 atoms): 23 to 280 s each on 16 vCPUs (AMD EPYC, Intel Xeon).", "r²SCAN+rVV10 single points of two or three slabs that differ in their far faces, for the ranking, in our DFT code (24 to 36 atoms): 140 s on 16 vCPUs (Intel Xeon)."]}